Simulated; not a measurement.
{"formula": "HoIr", "space_group": "Pm-3m", "property": "relaxed structure and ground state", "method": {"name": "PBE", "program": "VASP 6.6.1", "in_general": "The crystal is relaxed with density functional theory in VASP, a plane-wave PAW code, using PBE, a GGA functional, with spin. DFT starts from a learned potential's guess (PET-MAD or PET-OMat) where that lies near the starting structure, and from the starting structure too where the guess goes far. A few collinear magnetic orders are tried wherever a moment survives, and the relaxation keeps the starting symmetry unless such an order lowers it. All this is at 0 K, for perfectly ordered crystals, without zero-point energy, spin–orbit coupling, a Hubbard U or long-range dispersion forces. VASP gives the energies, forces and stresses, and our own optimiser moves the atoms and the cell, with the stress corrected for the finite cutoff.", "caveats": ["Holding 4f in the core can leave false steps in formation energy against La and Lu, which keep it in the valence. We haven't measured them in PBE. A frozen 4f shell overstates the lanthanides' contraction. In our r²SCAN tests against measured cells, insulators' volumes were typically 2% too large with Pr or Nd and 1 to 2% too small with Dy to Tm, against 0.5% too large with Y, La or Lu.", "Our PAW files hold the 4f electrons of Ho in the core, as those of a trivalent ion, so its 4f moments and levels are left out unless a method treats that shell by name."]}, "notes": ["Ho is calculated as trivalent, with its 4f electrons held in the core, so their moment and levels are left out.", "Holding 4f in the core can leave false steps in formation energy against La and Lu, which keep it in the valence. We haven't measured them in PBE. A frozen 4f shell overstates the lanthanides' contraction. In our r²SCAN tests against measured cells, insulators' volumes were typically 2% too large with Pr or Nd and 1 to 2% too small with Dy to Tm, against 0.5% too large with Y, La or Lu."], "structure": {"cell": {"a": 3.41}, "sites": [["Ho", "1a", 0, 0, 0], ["Ir", "1b", 0.5, 0.5, 0.5]], "relaxed_in": "PBE", "starting_structure": "a measured one from the Crystallography Open Database", "before_relaxation": {"space_group": "Pm-3m", "cell": {"a": 3.383}, "sites": [["Ho", "1a", 0, 0, 0], ["Ir", "1b", 0.5, 0.5, 0.5]]}}, "values": {"volume_Å3_per_atom": 19.82, "density_g_per_cm3": 14.96, "formation_energy_eV_per_atom": -0.842, "band_gap_eV": 0.0, "magnetic_order_without_4f_moments": "none"}, "measured": ["Measured at an unlisted temperature: a = 3.383 Å (Acta Crystallographica 18, 837, 1965; COD 2310186). The relaxed volume is 2.4% larger."], "notes_on_the_results": {"notes": ["Relaxed HoIr: space group Pm-3m, 2 atoms in the primitive cell, 19.82 Å³ per atom, 14.96 g/cm³", "Neighbours: Ho has 8 Ir at 2.95 Å and 6 Ho at 3.41 Å. Ir has 8 Ho at 2.95 Å and 6 Ir at 3.41 Å.", "Formation energy: −0.842 eV per atom, from hcp Ho (space group P6_3/mmc) and fcc Ir (space group Fm-3m).", "Magnetism: no moments. No lower state came from starting with parallel or opposed spins. The first, coarse run had moments, which died in the relaxation. Ho's 4f moment is left out, since its 4f electrons are held in the core.", "Band gap (PBE): none, so it is a metal. The density of states at the Fermi level, averaged over about 0.1 eV, is 0.44 per eV per atom."]}, "run_times": {"this_calculation": ["VASP, PBE single point, 8 runs (light settings): from 7 s (2 atoms, 1,024 k-points) to 46 s (4 atoms, 512 k-points, spin-polarised) on 16 vCPUs, summing to 2.6 min.", "The learned potential PET-OMat, finite-difference Hessian to precondition DFT's relaxation, 3 runs (2 atoms): 8 to 11 s each on 4 vCPUs (AMD EPYC), summing to 27 s.", "VASP, PBE relaxation, 3 runs (2 atoms, 2 steps): from 19 s (2,916 k-points) to 45 s (1,372 k-points, spin-polarised) on 16 vCPUs, summing to 87 s.", "VASP, PBE single point with band energies (2 atoms, 1,024 k-points, bands at 118 k-points): 13 s on 16 vCPUs (AMD EPYC).", "Together these used 70 vCPU-minutes."]}}